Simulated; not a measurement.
{"formula": "EuZn2Sb2", "space_group": "P-3m1", "property": "magnetic ground state among collinear orders", "method": {"name": "r²SCAN+rVV10", "program": "dft", "known_error": "On compounds whose moments are Eu's in our tests, it told rightly whether a magnet has a net moment or is an antiferromagnet in 40 of 65, gave a net moment to 25 of the 51 antiferromagnets, and gave moments to all 6 that have no magnetic order. Its competing phases and elements may have used one too. Put on one zero, their energies agreed within 0.13 meV per atom in nine of ten, but about one magnetic run in fifty ended in another state."}, "notes": ["The moments are spins alone, and a site's is that within a sphere whose radius is about 0.4 of its atom's shortest bond.", "The values with spin–orbit coupling rest on a further run, with no atom moved and the spins started along c. All the others leave it out.", "The polarisation is averaged over about 0.1 eV.", "r²SCAN can make the volume of a compound of divalent Eu 5% too small."], "caution": "Some of these results are doubtful; see the notes after them.", "values": {"magnetic_order": "ferromagnetic", "kind_of_order_is_decided_in_this_method": false, "net_moment_μB_per_formula_unit": 6.98, "magnetisation_T": 0.63, "site_moments_μB": {"Eu": 6.88}, "spin_polarisation_at_fermi_level_percent": 80, "with_spin_orbit": {"sizes_of_spin_moments_μB": {"Eu": 6.83}, "net_spin_moment_μB_per_formula_unit": 6.94}, "without_it_on_the_same_k_points": {"sizes_of_spin_moments_μB": {"Eu": 6.87}, "net_spin_moment_μB_per_formula_unit": 6.96}, "list_of_orders": [{"order": "parallel spins", "energy_meV_per_magnetic_atom": 0}, {"order": "spins opposed in none of the Eu–Eu pairs at 4.49 Å and all at 7.42 Å", "energy_meV_per_magnetic_atom": 2.5}, {"order": "spins opposed in 2/3 of the Eu–Eu pairs at 4.49 Å and none at 7.42 Å", "energy_meV_per_magnetic_atom": 11.3}, {"order": "spins opposed in 2/3 of the Eu–Eu pairs at 4.49 Å and half at 7.42 Å", "energy_meV_per_magnetic_atom": 11.8}]}, "measured": ["The measured magnetic order is antiferromagnetic, at 1.72 K, by magnetometry, on a single crystal (Sprague et al., arXiv:2407.14481, 2024).", "A real order can be non-collinear, or repeat over a longer distance than any of the few arrangements that are calculated.", "Measured: saturation moment per atom 1.44 μB (trigonal CaAl2Si2-type, single crystal, in a saturating field, 2 K, SQUID magnetometry).", "Measured: saturation moment per atom 1.318 μB (trigonal, single crystal, in a saturating field, 1.72 K, SQUID magnetisation)."], "structure": {"cell": {"a": 4.486, "c": 7.425}, "sites": [["Eu", "1a", 0, 0, 0], ["Zn", "2d", "1/3", "2/3", 0.3622], ["Sb", "2d", "1/3", "2/3", 0.7348]], "relaxed_in": "r²SCAN+rVV10", "starting_structure": "a calculated one from the Materials Project"}, "ground_state": {"method": "r²SCAN+rVV10", "program": "dft", "energy_above_hull_meV_per_atom": 0}, "notes_on_the_results": {"notes": ["By their coarse meshes of k-points, the list's energies can be several meV off.", "Learned potentials relaxed some other structures of this formula and put them higher, and DFT didn't calculate them, so one may still be lower.", "The magnetic order is undecided, since the lowest states are too close to rank with confidence. One of them has opposed spins and no net moment, and the values are for another.", "This is the lowest state found from five collinear starts. The list's distances and energies, per Eu, are from rougher runs with fewer k-points, on the structure relaxed from parallel spins. With the full k-points, and relaxed only where that promised a gain, the best other state lies 1.4 meV per Eu higher. The list leaves out further states, from +12.5 up.", "r²SCAN puts europium's filled 4f states too high, which often closes a gap, and then makes its magnetic order and spin polarisation unreliable. In that functional the crystal's electrons nearly fill whole bands, so the real one may well be a semiconductor.", "Spin–orbit coupling takes the ground state's density of states at the Fermi level from 0.12 to 0.18 per eV per atom.", "r²SCAN+rVV10 can choose the wrong magnetic order in a metal."]}}